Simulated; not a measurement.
{"formula": "CuCoAs2O7", "space_group": "P1", "property": "orbital make-up of the electronic states", "method": {"name": "r²SCAN+U (U = 2.3 eV on Co), with Löwdin's projections of the states", "program": "our DFT code", "known_error": "In our tests on eleven compounds of Cr to Ni, VASP's U, which acts on other orbitals than our DFT code's, gave the d states 1 to 9 points more of the valence edge, in one made the lowest empty state another band's, and moved the d states' centre up by up to 0.4 eV and the anion's p down by up to 0.6 in the five where those were compared, while another choice of orbitals often changes a share by 10 to 60% of itself."}, "notes": ["Our DFT code projects the states on free atoms' orbitals, made orthogonal by Löwdin's method, and our own script averages over energy, so counts and shares are approximate.", "A shell's centre is the mean energy of the middle 80% of its filled states, over all its element's atoms, and its marks are the means around their 10% and 90% points. Its count includes its share of the bonds, so a formally empty shell has one too.", "What a shell has below the lowest energy that is counted, as in the 2s bands of N, O and F, is left out, so its count can be short.", "Energies are from the valence-band top, and states are counted down to −12 eV, or −17 for As 4s. A shell may have gaps between its marks, so its centre is a mean and needn't be a level. Weight in a distant band can pull a mark far out, and the centre too.", "The U lowers the filled states of the shell that it acts on and raises the empty ones, so these figures depend on its size.", "The shares of the highest filled and the lowest empty state are means over any states that are degenerate with them. Those within 0.3 eV can differ, since a flatter band nearby can outweigh that state.", "The rest of the states lies in shells that aren't named, such as most elements' outer s, or in no orbital, as between the atoms. Most metals' empty p shells aren't projected on, so their neighbours' counts and shares take in part of that weight.", "The remaining notes are on the crystal's structure and ground state.", "r²SCAN binds monovalent Cu in oxides too weakly against divalent Cu and the metal, by about 0.1 eV for each Cu atom in our test against measurement. So it makes Cu₂O unstable against CuO and Cu, though the real one is stable.", "r²SCAN+U can choose the wrong magnetic order, or give one to a crystal that really has none."], "caution": "The crystal's structure or ground state is in some doubt; see the notes after the results.", "structure": {"cell": {"a": 4.807, "b": 5.418, "c": 5.405, "alpha": 103.19, "beta": 98.29, "gamma": 100.97}, "sites": [["Cu", "1a", 0, 0, 0], ["Co", "1a", 0.0714, 0.59, 0.3518], ["As", "1a", 0.4813, 0.4736, 0.8858], ["As", "1a", 0.6785, 0.0249, 0.4668], ["O", "1a", 0.259, 0.3424, 0.0609], ["O", "1a", 0.3346, 0.6129, 0.6798], ["O", "1a", 0.3526, 0.8834, 0.2835], ["O", "1a", 0.6282, 0.2144, 0.7563], ["O", "1a", 0.7917, 0.6816, 0.0722], ["O", "1a", 0.8652, 0.2112, 0.308], ["O", "1a", 0.8962, 0.861, 0.6084]], "relaxed_in": "r²SCAN+U (U = 2.3 eV on Co)", "starting_structure": "a calculated one from the Open Quantum Materials Database"}, "values": {"filled_shells": {"Cu 3d": {"electrons_per_atom": 9.2, "centre_eV": -2.04, "lower_mark_eV": -4.5, "upper_mark_eV": -0.7}, "Co 3d": {"electrons_per_atom": 7.1, "centre_eV": -2.33, "lower_mark_eV": -5.2, "upper_mark_eV": -0.2}, "As 4s": {"electrons_per_atom": 0.5, "centre_eV": -9.77, "lower_mark_eV": -11.1, "upper_mark_eV": -5.8}, "As 4p": {"electrons_per_atom": 1.2, "centre_eV": -5.9, "lower_mark_eV": -8.3, "upper_mark_eV": -2.8}, "O 2p": {"electrons_per_atom": 5.0, "centre_eV": -3.63, "lower_mark_eV": -7.3, "upper_mark_eV": -1.2}}, "shares_within_0.3_eV_of_the_valence_band_top_percent": {"Co 3d": 69, "O 2p": 25, "Cu 3d": 3, "As 4p": 1, "the rest": 2}, "shares_within_0.3_eV_of_the_conduction_band_bottom_percent": {"Cu 3d": 65, "O 2p": 27, "As 4p": 2, "Co 3d": 1, "the rest": 5}, "shares_of_the_highest_filled_state_percent": {"Co 3d": 64, "O 2p": 30, "Cu 3d": 4, "the rest": 1}, "shares_of_the_lowest_empty_state_percent": {"Cu 3d": 69, "O 2p": 22, "As 4p": 2, "As 4s": 1, "the rest": 5}}, "ground_state": {"method": "r²SCAN+U", "program": "our DFT code", "energy_above_hull_meV_per_atom": 34, "magnetic_order": "antiferromagnetic"}, "notes_on_the_results": {"notes": ["The remaining notes are on the crystal's structure and ground state.", "The crystal's relaxation moved far from the starting structure.", "The electrons with a U may settle in several states, and this is the lowest that a search found in this cell.", "The crystal has moments on Cu, which has no U, and in our tests on such compounds the gap in r²SCAN+U was typically a third of HSE06's."]}, "run_times": {"this_property": ["Our DFT code, r²SCAN+U single point with density of states (22 atoms, 75 k-points, 726-point k-mesh for the density of states, spin-polarised): 3.1 min on 16 vCPUs (AMD EPYC)."]}}